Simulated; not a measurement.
{"material": "amorphous Al₅₉Hf₄₁ oxynitride with 18% N", "family": "amorphous high-κ oxides", "design": {"base": "Al", "second": "Hf", "second_percent": 41, "third": null, "third_percent": 0, "fourth": null, "fourth_percent": 0, "nitrogen": 18}, "nominal_atomic_percent": {"Al": 23.01, "Hf": 15.99, "N": 10.98, "O": 50.02}, "method": "One cell of this glass, which learned potentials quenched from the melt and DFT then relaxed. One cell's values scatter about the glass's. Springs kept the hot anions from pairing. So fast a quench leaves more disorder than a real glass has, and the composition may really crystallise or unmix. VASP then calculated the cells in r²SCAN+rVV10 at one k-point, without spin. A cell counts as relaxed if no force is over 0.15 eV/Å. A learned potential proposes how the ions follow a strain or a field, and directions in which it slides are pinned. That can leave one cell's modulus a fifth too high. The moduli are Voigt's averages, an upper bound. Neighbours are counted within 1.32 times the cation's usual distance to its three nearest anions, and their means are over the cations. The mean bond length averages each kind of bond's median. The formation energy is from the elements' crystals and molecules, whose runs had their own cutoff and k-meshes, with no correction. The electrons' responses are plain r²SCAN's. The spectrum is of independent electrons on a finer mesh, with the empty bands raised by HSE06's shift. Tauc's line is fitted where α is 30,000 to 200,000 per cm, and no gap is given where it ends well below the cells' lowest transitions. The index is at 633 nm, from ε∞ in a finite field, with that spectrum's dispersion.", "check_against_measurements": {"summary": "Against measurements on dense films and bulk glasses of oxides and oxynitrides, this method's mean error, and its root-mean-square error in a change, were: density 1% low and 5% (45 cases); Young's modulus 18% low and 21% (29 cases); index 1% high and 3% (34 cases); dielectric constant κ 3% low and 37% (76 cases); Tauc gap 13% low and 23% (31 cases, and 1 with no value). Over amorphous materials of all sorts, they were 1% high and 2% for 50 bond lengths, and 1% high and 13% for 53 coordination numbers. No formation energy or thermal conductivity was compared.", "properties": {"density": {"bar": "met", "least_change_taken_as_resolved": "12%"}, "Young's modulus": {"bar": "missed, with an error in a change of 21% (23% among films), against a bar of 11% and 64% for predicting no change", "least_change_taken_as_resolved": "26%"}, "refractive index": {"bar": "missed, with an error in a change of 4.1% among films, against a bar of 3.5% and 19% for predicting no change", "least_change_taken_as_resolved": "7%"}, "dielectric constant κ": {"bar": "missed, with an error in a change of 37% (45% among films), against a bar of 15% and 90% for predicting no change", "least_change_taken_as_resolved": "57%"}, "Tauc gap": {"bar": "missed, with an error in a change of 23%, against a bar of 9% and 39% for predicting no change", "least_change_taken_as_resolved": "26%"}, "mean bond length": {"bar": "missed, with an error in a change of 2.7% among films, against a bar of 2% and 22% for predicting no change", "least_change_taken_as_resolved": "4%"}, "mean coordination number": {"bar": "missed, with an error in a change of 13% (15% among films), against a bar of 10% and 69% for predicting no change", "least_change_taken_as_resolved": "17%"}}}, "atoms_in_the_cell": {"Al": 23, "Hf": 16, "N": 11, "O": 50}, "density_g_per_cm3": 6.165, "youngs_modulus_gpa": 111.806, "mean_coordination": 4.846, "mean_bond_length_angstrom": 1.955, "formation_energy_ev_per_atom": -3.054, "static_dielectric_constant": 13.325, "refractive_index": 1.964, "tauc_gap_ev": 4.565, "bulk_modulus_gpa": 109.364, "shear_modulus_gpa": 42.045, "electronic_dielectric_constant": 3.74, "hse06_gap_between_levels_at_gamma_ev": 4.446, "failures": [], "structure_from_the_learned_potential": {"cubic_cell_side_angstrom": 10.622, "positions_angstrom": {"Al": [[8.962, 10.424, 3.954], [4.788, 5.76, 4.866], [1.298, 9.383, 3.322], [2.108, 3.85, 10.611], [5.857, 1.342, 0.723], [7.663, 2.966, 2.678], [4.327, 7.821, 7.082], [6.302, 0.212, 5.426], [1.743, 2.354, 7.131], [4.628, 1.564, 3.119], [8.256, 9.303, 6.899], [2.545, 4.166, 3.105], [3.96, 2.577, 5.467], [0.008, 0.082, 8.235], [10.091, 3.06, 9.003], [6.163, 3.863, 6.916], [4.297, 5.484, 8.867], [7.854, 5.508, 4.716], [2.266, 10.135, 6.24], [8.265, 2.447, 5.42], [0.092, 4.272, 5.294], [4.23, 8.642, 4.214], [4.209, 10.185, 8.865]], "Hf": [[8.571, 9.686, 0.506], [10.23, 3.557, 1.806], [6.558, 4.528, 10.497], [1.462, 5.748, 7.83], [8.488, 6.234, 1.279], [0.95, 1.872, 3.95], [10.26, 7.506, 5.287], [7.391, 0.917, 8.657], [4.275, 2.574, 9.053], [8.654, 5.888, 7.794], [6.846, 8.11, 3.113], [4.372, 6.188, 1.642], [0.863, 7.121, 0.745], [6.447, 7.658, 9.643], [3.701, 9.27, 1.012], [1.356, 0.866, 0.11]], "N": [[3.14, 2.531, 3.715], [5.386, 0.902, 9.288], [8.267, 4.068, 1.301], [4.74, 8.095, 2.526], [5.076, 6.135, 10.325], [0.766, 3.964, 3.6], [5.525, 4.158, 8.555], [9.556, 5.651, 5.49], [0.71, 1.754, 8.532], [7.886, 6.066, 9.727], [3.57, 2.239, 7.213]], "O": [[2.815, 2.268, 10.492], [7.195, 8.039, 1.038], [9.75, 8.027, 0.818], [8.769, 9.06, 5.147], [8.41, 6.738, 3.257], [6.334, 5.634, 1.775], [8.138, 9.729, 2.585], [8.411, 2.609, 9.1], [9.234, 2.101, 2.889], [5.888, 7.501, 7.753], [5.835, 9.385, 4.486], [3.394, 6.537, 7.817], [5.014, 1.245, 4.861], [0.618, 7.82, 3.537], [2.778, 4.508, 9.141], [2.7, 9.547, 4.516], [0.915, 9.668, 7.186], [3.73, 9.523, 7.231], [10.201, 4.666, 8.196], [1.166, 7.022, 6.41], [0.379, 3.457, 10.534], [1.459, 4.055, 6.48], [3.745, 5.401, 3.517], [0.099, 10.573, 3.84], [6.342, 6.45, 4.46], [7.297, 5.139, 6.551], [2.636, 4.727, 1.39], [7.642, 3.75, 4.302], [7.062, 2.336, 6.753], [4.112, 7.339, 5.412], [7.828, 0.869, 4.764], [1.742, 1.166, 5.734], [10.015, 2.624, 5.51], [9.034, 0.13, 7.564], [2.83, 7.425, 0.904], [9.014, 7.753, 7.275], [6.689, 10.176, 6.989], [4.902, 4.159, 5.649], [6.22, 2.019, 2.479], [0.897, 6.668, 9.507], [0.963, 1.816, 1.866], [10.466, 5.61, 1.468], [4.535, 0.434, 1.701], [7.487, 0.784, 0.285], [10.292, 10.444, 10.102], [2.757, 10.289, 9.924], [7.677, 9.352, 9.344], [4.83, 8.934, 9.987], [5.358, 3.001, 0.332], [1.796, 9.807, 1.677]]}}, "structure_relaxed_by_dft": {"cubic_cell_side_angstrom": 10.607, "positions_angstrom": {"Al": [[8.95, 10.427, 3.935], [4.778, 5.743, 4.862], [1.306, 9.368, 3.302], [2.085, 3.87, 10.583], [5.846, 1.334, 0.716], [7.658, 2.938, 2.689], [4.34, 7.814, 7.056], [6.295, 0.197, 5.411], [1.732, 2.347, 7.122], [4.62, 1.554, 3.115], [8.254, 9.293, 6.894], [2.538, 4.158, 3.098], [3.949, 2.556, 5.466], [0.009, 0.082, 8.236], [10.068, 3.073, 8.994], [6.154, 3.855, 6.91], [4.288, 5.482, 8.85], [7.834, 5.49, 4.708], [2.271, 10.128, 6.231], [8.253, 2.437, 5.431], [0.098, 4.267, 5.308], [4.221, 8.629, 4.202], [4.204, 10.178, 8.835]], "Hf": [[8.556, 9.67, 0.507], [10.217, 3.548, 1.808], [6.561, 4.511, 10.477], [1.467, 5.762, 7.821], [8.474, 6.23, 1.285], [0.926, 1.87, 3.951], [10.22, 7.48, 5.222], [7.385, 0.921, 8.646], [4.248, 2.57, 9.053], [8.646, 5.883, 7.777], [6.831, 8.091, 3.096], [4.364, 6.186, 1.643], [0.861, 7.105, 0.798], [6.439, 7.649, 9.62], [3.689, 9.258, 0.982], [1.348, 0.878, 0.109]], "N": [[3.129, 2.519, 3.715], [5.384, 0.897, 9.3], [8.247, 4.062, 1.33], [4.728, 8.092, 2.51], [5.076, 6.116, 10.312], [0.76, 3.965, 3.603], [5.517, 4.15, 8.55], [9.527, 5.628, 5.484], [0.705, 1.761, 8.532], [7.886, 6.06, 9.716], [3.558, 2.184, 7.212]], "O": [[2.796, 2.286, 10.494], [7.188, 8.051, 1.016], [9.738, 8.012, 0.8], [8.772, 9.065, 5.138], [8.428, 6.756, 3.282], [6.364, 5.7, 1.781], [8.13, 9.711, 2.578], [8.386, 2.634, 9.116], [9.233, 2.077, 2.911], [5.903, 7.479, 7.724], [5.832, 9.355, 4.483], [3.393, 6.545, 7.802], [5.013, 1.238, 4.856], [0.644, 7.789, 3.472], [2.776, 4.495, 9.109], [2.694, 9.542, 4.5], [0.935, 9.659, 7.197], [3.739, 9.51, 7.203], [10.193, 4.666, 8.174], [1.128, 7.003, 6.372], [0.364, 3.465, 10.515], [1.474, 4.053, 6.483], [3.746, 5.383, 3.508], [0.104, 10.544, 3.826], [6.328, 6.429, 4.448], [7.283, 5.129, 6.544], [2.612, 4.728, 1.386], [7.628, 3.731, 4.305], [7.056, 2.331, 6.767], [4.098, 7.324, 5.392], [7.814, 0.868, 4.764], [1.719, 1.164, 5.722], [10.0, 2.62, 5.522], [9.024, 0.143, 7.553], [2.837, 7.412, 0.906], [9.013, 7.741, 7.246], [6.681, 10.162, 6.98], [4.88, 4.146, 5.657], [6.212, 2.003, 2.476], [0.916, 6.621, 9.537], [0.947, 1.814, 1.864], [10.438, 5.586, 1.479], [4.523, 0.422, 1.696], [7.485, 0.79, 0.286], [10.266, 10.441, 10.086], [2.755, 10.293, 9.892], [7.671, 9.34, 9.317], [4.814, 8.911, 9.946], [5.344, 3.001, 0.341], [1.789, 9.797, 1.655]]}}, "run_times": ["melt and quench on the learned potential PET-MAD-S 1.6 (with VASP's single points, to correct its pressure), 6 runs (100 atoms): 4,144 to 9,706 s each on 4 vCPUs (AMD EPYC, Intel Xeon).", "r²SCAN+rVV10 relaxation in VASP, 6 runs (100 atoms): 305 to 463 s each on 16 vCPUs (AMD EPYC, Intel Xeon).", "r²SCAN response to a field in VASP, 4 runs (100 atoms): 671 to 2,299 s each on 16 vCPUs (AMD EPYC, Intel Xeon).", "r²SCAN+rVV10 force constants in VASP, 4 runs (100 atoms): 532 to 714 s each on 16 vCPUs (AMD EPYC).", "r²SCAN+rVV10 elastic constants in VASP, 6 runs (100 atoms): 747 to 1,820 s each on 16 vCPUs (AMD EPYC, Intel Xeon).", "HSE06 levels in VASP, 4 runs (100 atoms): 131 to 204 s each on 16 vCPUs (AMD EPYC, Intel Xeon).", "r²SCAN optical spectrum in VASP, 4 runs (100 atoms): 513 to 610 s each on 16 vCPUs (AMD EPYC, Intel Xeon)."]}